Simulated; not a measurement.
{"formula": "Ca6PdPt2", "space_group": "Immm", "property": "Bader charges", "method": {"name": "r²SCAN, with Bader's analysis of the density", "program": "our DFT code", "known_error": "In our tests on over 100 crystals, our DFT code's and VASP's mean charges of an element differed by 0.01 e in the median, and by about 0.3 e at most, in perchlorates, where our DFT code's match a calculation with all the electrons."}, "notes": ["A Bader charge is not an oxidation state: in a salt it's usually smaller, and in an alloy it also counts how the atoms share the space.", "Our own script averages the atoms' charges, and gives any maximum of the density on a bond between two like atoms of a non-metal or metalloid to those atoms.", "Electrons between the atoms, as in an electride, count as an atom's unless the density has a maximum there.", "The values leave out spin–orbit coupling."], "values": {"mean_charges_e": {"Ca": 1.26, "Pd": -2.38, "Pt": -2.6}, "mean_basin_volumes_Å3": {"Ca": 16.8, "Pd": 50.0, "Pt": 51.5}}, "structure": {"cell": {"a": 4.925, "b": 6.969, "c": 14.782}, "sites": [["Ca", "4g", 0, 0.2532, 0], ["Ca", "8l", 0, 0.2484, 0.332], ["Pd", "2b", 0, 0.5, 0.5], ["Pt", "4j", 0.5, 0, 0.3334]], "relaxed_in": "r²SCAN", "starting_structure": "a calculated one from the Alexandria database"}, "ground_state": {"method": "r²SCAN", "program": "our DFT code", "energy_above_hull_meV_per_atom": 39, "magnetic_order": "none"}, "run_times": {"this_property": ["Our DFT code, r²SCAN single point with Bader charges (9 atoms, 360 k-points): 30 s on 4 vCPUs (AMD EPYC)."]}}